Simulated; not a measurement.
{"formula": "TiMn4Ga", "space_group": "C2/m", "property": "magnetocrystalline anisotropy and orbital moments", "method": {"name": "r²SCAN with spin–orbit coupling, in the projected form, by second variation, summed by tetrahedra, without the spins' canting", "program": "dft", "known_error": "On 20 ferromagnetic metals in our tests, given their measured structures and orders, it had the measured easy direction for 16 and the anisotropy constant within a factor of two for 10, but another order can reverse its sign. r²SCAN has no unique form for spins that can tilt. On 60 random magnets with small cells, in the DFT code but with smearing, older PAW data and coarser k-meshes, the spin–orbit part in its multicollinear form, which we trust less, differed from the projected form's by a median of 21%, and had the other sign for 6."}, "notes": ["These values belong to the calculated collinear order, which may well not be the real one, and another order would have others.", "The anisotropy is for 0 K, and includes the dipolar energy. We haven't tested the orbital moments against measurements.", "The remaining notes are on the crystal's structure and ground state.", "r²SCAN can give a metal moments that are too large, or that the real one lacks, and can choose the wrong order.", "r²SCAN's large moments on Mn made several metals' volumes over 5% too large in our tests."], "caution": "The crystal's structure or ground state is in some doubt; see the notes after the results.", "values": {"anisotropy_constant_MJ_per_m3": 0.57, "anisotropy_energy_meV_per_magnetic_atom": 0.078, "easy_axis": "b", "hard_axis": "[2 0 −1]", "direction_is_clear_of_the_k_point_error": true, "orbital_moments_μB": {"spins along b": {"Mn1": 0.006, "Mn2": 0.007}, "spins along [0.38 0 1]": {"Mn1": 0.005, "Mn2": 0.007}}}, "structure": {"cell": {"a": 8.65, "b": 3.981, "c": 5.438, "beta": 110.91}, "sites": [["Ti", "2a", 0, 0, 0], ["Mn", "4i", 0.3379, 0, 0.1638], ["Mn", "4i", 0.3262, 0, 0.6563], ["Ga", "2c", 0, 0, 0.5]], "relaxed_in": "r²SCAN", "starting_structure": "a calculated one from the Alexandria database"}, "ground_state": {"method": "r²SCAN", "program": "dft", "energy_above_hull_meV_per_atom": 36, "magnetic_order": "antiferromagnetic", "kind_of_order_is_decided_in_this_method": null}, "notes_on_the_results": {"notes": ["In the calculated order, spins are opposed in all of the Mn2–Mn2 pairs at 2.64 Å and in 2/3 of the Mn1–Mn2 pairs at 2.72 Å. An element's sites are numbered as they come in the structure. The real crystal's pattern can be another.", "Spin–orbit coupling is added to the collinear state by second variation. In r²SCAN the spin moments within atomic spheres are Mn1 ±3.49, Mn2 ±3.57, Ga ±0.04 μB.", "The easiest direction is b. Spins along [0.38 0 1] cost 0.078 meV per magnetic atom more, and along [2 0 −1], the hardest, 0.103. The barrier between the first two is K = 0.57 MJ/m³, to within about 0.01 from the k-points and how they are summed.", "In meV per magnetic atom, the energy along [0.38 0 1] less that along b is made of +0.011 from spin–orbit coupling in second variation with smearing, +0.000 from removing the smearing and +0.067 from the dipolar fields between the atoms (without a sample's shape). Half the change in each element's spin–orbit energy is Ti +0.005, Mn +0.010, Ga −0.003. That splits what two elements cause together equally between them, and would add up to the first part if second order were exact.", "Orbital moments are means over a site's atoms, projected on orthogonalised (Löwdin) atomic orbitals, in second variation, and positive where parallel to the atom's spin.", "The dipolar part is summed over the spin density of the run without spin–orbit coupling. It leaves out each atom's field on itself, taking an atom to be all the points that lie nearest to it.", "In its projected form, r²SCAN sees the spin density only along the direction that is being tested, so a tilt of the spins away from that direction has no exchange field. Symmetry lets the spins cant when they lie along some of these directions. The projected form leaves out the energy of that canting, which can exceed the whole anisotropy, and reverse its sign.", "The finest k-mesh has 1,920 points. The directions' energies are summed on it by tetrahedra, which have no smearing but converge more slowly with the k-mesh. The density, the spin and orbital moments and the elements' shares have a Gaussian smearing of 0.1 eV. The PAW data and the cutoff, of 528 eV, are the defaults of the DFT code.", "The remaining notes are on the crystal's structure and ground state.", "The crystal's relaxation moved far from the starting structure.", "The magnetic order is undecided, since the lowest states are too close to rank with confidence.", "Whether the kind of magnetic order is decided isn't given."]}, "run_times": {"this_property": ["r²SCAN single point (12 atoms, 240 k-points, spin-polarised): 67 s on 8 vCPUs (Intel Xeon).", "NumPy and SciPy, dipolar sum over the spin density: 7 s on 8 vCPUs (Intel Xeon).", "r²SCAN single point with force-theorem magnetic anisotropy, continued from the converged state (12 atoms, 240 k-points, 1,920-point k-mesh for the non-self-consistent bands, spin-polarised): 19 min on 8 vCPUs (Intel Xeon).", "Together these used 2.7 vCPU-hours."]}}